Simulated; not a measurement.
{"molecule": "CoOCl2", "what": "The cross section and rate for the ionisation of dichlorooxocobalt by electrons, with its polarisability, in the gas", "formula": "Cl2CoO", "about": "Each species is calculated as one molecule in vacuum, in its lowest form found. Molecules are chosen to fill series, and some have never been made.", "series": ["The ions of MOCl2, in the gas", "The ions of Co(O)X2, in the gas", "The ions of CoOClₙ, in the gas"], "method": {"structure": "The lowest form found of the neutral, a quartet, from starts that the learned potential OrbMol-v2 proposed. It was relaxed in ωB97X-D3(BJ), in PySCF.", "cross_section": "The binary-encounter-Bethe (BEB) model of Kim and Rudd (Phys. Rev. A 50, 3954), a formula with no fitted constant, on the binding and kinetic energies of Hartree–Fock orbitals from PySCF 2.15.1. Those are in def2-TZVP. The level with the largest share (92%) of the orbital that ωB97X-D3(BJ)'s ion lacks is moved to ωB97M-V's vertical ionisation energy, as is any that lies above that, and the others keep Hartree–Fock's energies, which are often too deep. The rates depend strongly on those levels, so they're rougher than the peak. It's the total over all the ions that a collision gives, but leaves out excitation followed by autoionisation. Orbitals of like energies are listed together. Atoms beyond Ne have that basis uncontracted, and SBKJC core potentials, after Huo and Kim (Chem. Phys. Lett. 319, 576). Ionisation from those cores is left out.", "on_G₀W₀'s_levels": "The same sum, on ωB97X-D3(BJ)'s orbitals in that basis, with their binding energies from PySCF's G₀W₀ (density-fitted, by analytic continuation), and with no level moved. Each estimates a band of the photoelectron spectrum, without spin–orbit coupling, though beyond about 20 eV a real band often breaks up into satellites. Levels that DFT puts deeper than 40 eV only keep DFT's energies, and are marked so. A level's make-up is Löwdin's, in the free atoms' orbitals. Each spin has levels of its own, which only roughly stand for the ion's multiplets.", "dipole_and_polarisability": "ωB97M-V without its VV10 term, in PySCF, with all electrons in x2c-TZVPPall and diffuse functions. The polarisability is the electronic part alone, from the dipole in small static fields."}, "checks_against_measurements": ["On 1 measured peak cross section of a transition metal's compound, BEB on Hartree–Fock's levels is off by 0.30 Å² (2.0%), but that is too few to judge. BEB on G₀W₀'s levels is off by 9.7%.", "The rates, and the cross sections away from the peak, aren't checked.", "On 23 measured first photoelectron bands of transition metals' compounds (mostly closed shells), G₀W₀ is off by a mean of 0.25 eV (2.6%) and at most 0.7 eV, which passes the limit of 5% that was set beforehand. Their deeper levels aren't checked.", "On 16 measured polarisabilities (of hydrides, halides, three metallocenes and OsO4), ωB97M-V is off by a mean of 0.31 Å³ (3.6%), which passes the limit of 6% that was set beforehand, as do its trends. It had no case like this one, so this counts as unchecked."], "doubts": ["Some of these results are doubtful; see the notes after them."], "vertical_ionisation_energy_eV": {"ωB97M-V": 11.61, "PBE0-D3(BJ)": 11.33, "r²SCAN-D4": 11.2, "B2GP-PLYP-D3(BJ)": 11.67, "CCSD(T)": 11.6}, "Hartree–Fock_orbitals_[binding_eV,kinetic_eV,electrons]": [[12.0, 45.3, 1, "moved to the ionisation energy"], [12.6, 25.5, 1], [13.1, 29.0, 1], [13.4, 25.1, 4], [13.6, 27.2, 1], [13.6, 39.1, 1], [13.7, 91.8, 1], [14.3, 27.8, 1], [14.8, 40.2, 1], [15.3, 69.8, 1], [15.7, 42.5, 1], [16.7, 121.2, 1], [17.6, 82.2, 2], [18.6, 111.2, 1], [20.8, 200.2, 1], [22.9, 213.2, 1], [24.7, 225.6, 2], [25.9, 212.6, 1], [29.7, 16.1, 1], [29.9, 24.9, 1], [30.1, 19.4, 2], [34.0, 82.3, 1], [38.4, 88.1, 1], [83.7, 114.8, 3], [91.8, 117.6, 3], [127.8, 60.7, 1], [134.7, 61.6, 1], [562.7, 794.7, 2]], "BEB_cross_section_Å²": {"12 eV": 0.0143, "15 eV": 0.666, "20 eV": 2.75, "30 eV": 5.74, "50 eV": 8.52, "70 eV": 9.31, "100 eV": 9.32, "200 eV": 7.81, "500 eV": 4.86, "1000 eV": 3.04}, "its_peak": {"eV": 84, "Å²": 9.4}, "BEB_rate_coefficient_for_Maxwellian_electrons_m³_per_s": {"kT = 2 eV": {"value": 8.9e-17, "with_the_methods'_highest_and_lowest_ionisation_energies": [8.9e-17, 9.4e-17]}, "kT = 3 eV": {"value": 1.1e-15, "with_the_methods'_highest_and_lowest_ionisation_energies": [1.1e-15, 1.1e-15]}, "kT = 5 eV": {"value": 9.1e-15, "with_the_methods'_highest_and_lowest_ionisation_energies": [9.1e-15, 9.2e-15]}, "kT = 10 eV": {"value": 5.6e-14, "with_the_methods'_highest_and_lowest_ionisation_energies": [5.6e-14, 5.6e-14]}}, "on_G₀W₀'s_levels": {"G₀W₀_levels_[binding_eV,kinetic_eV,electrons,make-up]": [[11.6, 42.1, 1, "81% Cl 3p"], [11.7, 60.7, 1, "86% Cl 3p"], [12.0, 45.6, 1, "94% Cl 3p"], [12.0, 53.1, 1, "73% Cl 3p, 20% O 2p"], [12.3, 24.2, 1, "95% Cl 3p"], [12.3, 50.1, 1, "80% Cl 3p"], [12.3, 112.5, 1, "43% Co 3d, 40% Cl 3p"], [12.5, 41.1, 2, "83% Cl 3p"], [12.7, 31.4, 1, "86% Cl 3p"], [13.2, 29.2, 1, "85% Cl 3p"], [13.3, 94.4, 1, "44% Cl 3p, 30% Co 3d"], [13.5, 103.5, 2, "59% O 2p, 31% Co 3d"], [14.2, 71.6, 1, "55% O 2p, 34% Cl 3p"], [14.6, 108.2, 2, "50% Co 3d, 33% Cl 3p"], [15.3, 113.6, 1, "56% O 2p, 34% Co 3d"], [15.4, 149.9, 1, "65% Co 3d, 26% Cl 3p"], [15.6, 207.6, 1, "94% Co 3d"], [16.4, 138.0, 1, "50% Co 3d, 37% O 2p"], [16.5, 173.7, 1, "74% Co 3d, 25% O 2p"], [17.0, 169.4, 1, "74% Co 3d, 20% O 2p"], [25.3, 17.4, 4, "92% Cl 3s"], [29.3, 85.2, 1, "86% O 2s"], [31.1, 88.2, 1, "88% O 2s"], [71.9, 114.2, 3, "99% Co 3p", "DFT's"], [75.3, 115.8, 3, "99% Co 3p", "DFT's"], [110.1, 60.2, 1, "99% Co 3s", "DFT's"], [113.3, 60.7, 1, "99% Co 3s", "DFT's"], [526.0, 793.9, 2, "100% O 1s", "DFT's"]], "BEB_cross_section_Å²": {"12 eV": 0.0239, "15 eV": 1.11, "20 eV": 3.41, "30 eV": 6.64, "50 eV": 9.68, "70 eV": 10.6, "100 eV": 10.7, "200 eV": 9.1, "500 eV": 5.74, "1000 eV": 3.6}, "its_peak": {"eV": 88, "Å²": 10.7}, "BEB_rate_coefficient_for_Maxwellian_electrons_m³_per_s": {"kT = 2 eV": 1.4e-16, "kT = 3 eV": 1.5e-15, "kT = 5 eV": 1.1e-14, "kT = 10 eV": 6.6e-14}, "agreement": "Its first level, at 11.60 eV, is within 1% of ωB97M-V's vertical ionisation energy. Its peak is 14% above that on Hartree–Fock's levels, and its rate at kT = 3 eV is 39% above theirs."}, "in_ωB97M-V": {"dipole_moment_D": 0.48, "mean_polarisability_Å³": 9.97}, "atoms_in_ωB97X-D3(BJ)_Å": "Co 0.000 0.000 0.000; O -0.457 0.616 -1.361; Cl -1.615 0.089 1.303; Cl 1.982 -0.583 -0.209", "notes_on_the_results": {"doubts": ["In the reference determinant of B2GP-PLYP-D3(BJ), CoOCl2⁺ at the neutral's structure is a mixture of spins (⟨S²⟩ is 6.60, against 6.00 for a pure quintet), which makes B2GP-PLYP-D3(BJ) less sure."]}, "run_times": ["ωB97X-D3(BJ) relaxations of a neutral species, with its vibrations, and its single points in four functionals and with spin–orbit coupling, and its ions at that structure, its Hartree–Fock orbitals and its dipole in small fields, in PySCF (4 atoms): 1,559 s on 4 vCPUs (AMD EPYC).", "ωB97X-D3(BJ) single points of a neutral and its cation, with the neutral's Hartree–Fock orbitals and G0W0 levels, in PySCF (4 atoms): 155 s on 4 vCPUs (AMD EPYC)."]}